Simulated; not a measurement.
{"formula": "BaFe2Se3", "space_group": "Pnma", "property": "sound speeds, the Debye temperature, and rough estimates of the thermal conductivity", "method": {"name": "Christoffel's equation for sound, starting from the crystal as relaxed in vdW-DF2", "program": "VASP 6.6.1", "run_in": "vdW-DF2", "by_quantity": ["Debye temperature, longitudinal speed of sound, transverse speed of sound: vdW-DF2, from the elastic constants"], "in_general": "The elastic constants, from strained cells in the ground state's own method, give the speeds and the Debye temperature. Cahill's model gives the conductivity of a glass, and Slack's formula a rough one for the crystal, with no scattering calculated and the anharmonicity guessed from Poisson's ratio. In our test on 51 measured crystals, with r²SCAN's elastic constants, Slack's was typically off by a factor of 2.6, either way. The ground state's own program gives the stresses. Our own scripts fit the elastic constants to them, and apply the published formulas."}, "values": {"longitudinal_sound_speed_of_a_polycrystal_in_km/s": 3.08, "shear_sound_speed_of_a_polycrystal_in_km/s": 1.63, "Debye_mean_of_the_sound_speeds_in_km/s": 1.8, "highest_sound_speed_in_any_direction_in_km/s": 3.77, "lowest_sound_speed_in_any_direction_in_km/s": 1.25, "acoustic_impedance_of_a_polycrystal_in_MRayl": 15.0, "Debye_temperature_from_the_elastic_constants_in_K": 177, "least_lattice_thermal_conductivity_at_300_K_by_Cahill's_model_in_W/(m_K)": 0.38, "lattice_thermal_conductivity_at_300_K_by_Slack's_formula_in_W/(m_K)": 0.5}, "structure": {"cell": {"a": 12.54, "b": 5.508, "c": 9.629}, "sites": [["Ba", "4c", 0.181, 0.25, 0.0214], ["Fe", "8d", 0.0127, 0, 0.3406], ["Se", "4c", 0.1115, 0.25, 0.5163], ["Se", "4c", 0.3442, 0.25, 0.7377], ["Se", "4c", 0.4143, 0.25, 0.3305]], "relaxed_in": "vdW-DF2", "starting_structure": "a measured one from the Crystallography Open Database"}, "notes_on_the_results": {"notes": ["Sound, from the elastic constants by VASP's vdW-DF2: in a polycrystal 3.08 km/s lengthwise and 1.63 in shear, from a bulk modulus of 28.8 GPa, a shear modulus of 12.9 GPa and a density of 4.85 g/cm³. Its acoustic impedance is 15.0 MRayl.", "The three waves' speeds in km/s are 2.58, 1.69 and 1.25 along a; 3.77, 1.99 and 1.25 along b; 3.13, 1.99 and 1.69 along c. Over all directions they range from 1.25 to 3.77.", "Debye temperature: 177 K, from a mean speed of 1.80 km/s, which is over the single crystal's directions and weights the slowest waves most.", "Cahill's model gives 0.38 W/(m K) at 300 K for the conductivity that its lattice would have as a glass, which is roughly the least that it could have.", "Slack's formula gives 0.51 W/(m K) at 300 K, for 24 atoms in the primitive cell and a Grüneisen parameter of 1.80, which is only guessed from Poisson's ratio, 0.30. No scattering of phonons was calculated."]}, "run_times": {"this_calculation": ["The learned potential PET-OMat, finite-difference Hessian to precondition DFT's relaxation, 7 runs (24 atoms): 12 to 13 s each on 4 vCPUs (AMD EPYC), summing to 90 s.", "VASP, vdW-DF2 relaxation in a fixed cell for the elastic constants, 7 runs (24 atoms, 330 k-points, spin-polarised): from 2.6 h (4 steps) to 11 h (10 steps) on 32 vCPUs, summing to 55 h.", "VASP, vdW-DF2 single point for the elastic constants (24 atoms, 330 k-points, spin-polarised): 45 min on 32 vCPUs (AMD EPYC).", "Together these used 1781 vCPU-hours."]}}